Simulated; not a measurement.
{"formula": "La3CrIn3Ge2", "space_group": "P-62m", "property": "altermagnetism and spin splitting", "method": {"name": "r²SCAN", "program": "dft", "known_error": "Its classing of a given order agreed with a second analysis for all 137 antiferromagnets in our tests, so it is as sure as the calculated order and structure."}, "notes": ["The remaining notes are on the crystal's structure and ground state.", "r²SCAN puts the magnetic metals Cr, Fe and Co too low in energy beside many of their compounds, so one that has been made can seem unstable, most of all where that element is among its competing phases.", "r²SCAN can give a metal moments that are too large, or that the real one lacks, and can choose the wrong order."], "values": {"is_altermagnet": false, "largest_spin_moment_within_a_sphere_μB": 3.64}, "structure": {"cell": {"a": 7.613, "c": 4.532}, "sites": [["La", "3f", 0.4086, 0, 0], ["Cr", "1a", 0, 0, 0], ["In", "3g", 0.7575, 0, 0.5], ["Ge", "2d", "1/3", "2/3", 0.5]], "relaxed_in": "r²SCAN", "starting_structure": "a calculated one from the Alexandria database"}, "ground_state": {"method": "r²SCAN", "program": "dft", "energy_above_hull_meV_per_atom": 23, "magnetic_order": "antiferromagnetic"}, "notes_on_the_results": {"notes": ["In the calculated order, spins are opposed in all of the Cr–Cr pairs at 4.53 Å. The real crystal's pattern can be another.", "It isn't an altermagnet, since a translation takes one spin's atoms to the other's, which makes the two spins' bands the same at every k-point. None of the orders that were searched is one."]}}